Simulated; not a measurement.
{"material": "amorphous Si₃₅Ge₂₉Se₃₆", "family": "infrared chalcogenide glasses", "design": {"base": "Ge", "second": "Se", "second_percent": 36, "third": "Si", "third_percent": 35, "fourth": null, "fourth_percent": 0}, "nominal_atomic_percent": {"Ge": 29.0, "Se": 36.0, "Si": 35.0}, "method": "A learned potential (a NEP) cooled 6 melts of about 100 atoms (starting temperature 1200 K) at 0.7 K/ps, under 0.3 GPa, and another, PET-MAD, annealed them. r²SCAN+rVV10 then relaxed each glass's atoms and volume at 0 K. The melts were cooled under a load, which was chosen to bring six trial glasses near their measured densities. So fast a quench leaves more disorder than a real glass has, and the composition may really crystallise or unmix. VASP then calculated the cells in r²SCAN+rVV10 at one k-point, without spin. A cell counts as relaxed if no force is over 0.15 eV/Å. A learned potential proposes how the ions follow a strain or a field, and directions in which it slides are pinned. That can leave one cell's modulus a fifth too high. The moduli are Voigt's averages, an upper bound. Neighbours are counted within 0.4 Å of the sum of their covalent radii but not across four-membered rings, and their means are over the atoms. The mean bond length averages each kind of bond's median. The formation energy is from the elements' crystals and molecules, whose runs had their own cutoff and k-meshes, with no correction. The electrons' responses are plain r²SCAN's. The spectrum is of independent electrons on a finer mesh, with the empty bands raised by HSE06's shift. Tauc's line is fitted where α is 100,000 to 400,000 per cm. The index is at 1550 nm, from that spectrum alone. The index leaves out the defects' absorption, below the Tauc gap or under 0.25 eV in r²SCAN. A nearly gapless cell's index can be a fifth from the others'.", "check_against_measurements": {"summary": "Against measurements on chalcogenide films and glasses, this method's mean error, and its root-mean-square error in a change, were: density 3% low and 4% (32 cases, and 1 with no value); Young's modulus 14% low and 20% (32 cases); index 7% high and 11% (18 cases); dielectric constant κ 4% high and 24% (8 cases, and 2 with no value); Tauc gap 22% low and 29% (27 cases). Over amorphous materials of all sorts, they were 1% high and 2% for 50 bond lengths, and 1% high and 13% for 53 coordination numbers. Between like materials the Tauc gap did no better than predicting no change. There were too few cases to judge dielectric constant κ. No formation energy or thermal conductivity was compared.", "properties": {"density": {"bar": "met", "least_change_taken_as_resolved": "10%"}, "Young's modulus": {"bar": "missed, with an error in a change of 20%, against a bar of 13% and 44% for predicting no change", "least_change_taken_as_resolved": "22%"}, "refractive index": {"bar": "missed, with an error in a change of 11%, against a bar of 3.5% and 22% for predicting no change", "least_change_taken_as_resolved": "13%"}, "mean bond length": {"bar": "missed, with an error in a change of 2.7% among films, against a bar of 2% and 22% for predicting no change", "least_change_taken_as_resolved": "4%"}, "mean coordination number": {"bar": "missed, with an error in a change of 13% (15% among films), against a bar of 10% and 69% for predicting no change", "least_change_taken_as_resolved": "17%"}}, "failed": {"Tauc gap, between like materials": "an error in a change of 29%, against a bar of 9% and 24% for predicting no change"}}, "remarks": ["Tauc's line is fitted to the cells' mean r²SCAN spectrum of independent electrons, raised by that much, where α is 100,000 to 400,000 cm⁻¹."], "caution": "Some of these results are doubtful; see the notes after them.", "density_g_per_cm3": {"mean": 3.983, "standard_error": 0.011, "cells": 6}, "youngs_modulus_gpa": {"mean": 52.448, "standard_error": 1.329, "cells": 6}, "refractive_index": {"mean": 3.274, "standard_error": 0.02, "cells": 4}, "static_dielectric_constant": {"mean": 12.732, "standard_error": 0.384, "cells": 4}, "tauc_gap_ev": {"mean": 1.178, "standard_error": 0.085, "cells": 4}, "mean_coordination": {"mean": 3.267, "standard_error": 0.007, "cells": 6}, "mean_bond_length_angstrom": {"mean": 2.388, "standard_error": 0.001, "cells": 6}, "formation_energy_ev_per_atom": {"mean": -0.086, "standard_error": 0.004, "cells": 6}, "reuss_lower_bound_on_youngs_modulus_gpa": 51.291, "neighbours": {"Ge": {"Ge": {"number": 1.701, "median_distance_angstrom": 2.479}, "Se": {"number": 0.874, "median_distance_angstrom": 2.46}, "Si": {"number": 1.23, "median_distance_angstrom": 2.416}}, "Se": {"Ge": {"number": 0.704, "median_distance_angstrom": 2.46}, "Si": {"number": 1.417, "median_distance_angstrom": 2.303}}, "Si": {"Ge": {"number": 1.019, "median_distance_angstrom": 2.416}, "Se": {"number": 1.457, "median_distance_angstrom": 2.303}, "Si": {"number": 1.524, "median_distance_angstrom": 2.361}}}, "spectrum": {"note": "Near and below the gap it includes the defect states that so fast a quench leaves.", "photon_energy_ev": [0.2, 0.7, 1.2, 1.7, 2.2, 2.7, 3.2, 3.7, 4.2], "epsilon_2": [0.0, 0.437, 1.455, 3.064, 4.736, 7.055, 9.397, 11.263, 12.58]}, "notes_on_the_results": {"remarks": ["Cell 2's response to a field is kept, but is doubtful. Its gap in r²SCAN is under 0.25 eV on the spectrum's finer mesh, and defect levels often inflate such a cell's ε∞, which here is 10.4.", "Where a cell's gap on that mesh is over 0.25 eV, ε∞ is 9.7, 10.1, 9.7.", "HSE06's highest filled and lowest empty levels at Γ, which may be a defect's, lie 0.96, 0.54, 0.85, 1.18 eV apart in the cells. It puts the six levels on each side of the gap 0.40 eV further apart, on average, than r²SCAN does.", "The cells' own indices are 3.234, 3.327, 3.273, 3.261, and those cells' mean density is 3.981 g/cm³."]}, "run_times": ["melt and quench on a learned NEP in LAMMPS, and an anneal on PET-MAD-S 1.6, 6 runs (100 atoms): 1,094 to 1,544 s each on 4 vCPUs (AMD EPYC, Intel Xeon).", "r²SCAN+rVV10 relaxation in VASP, 6 runs (100 atoms): 377 to 606 s each on 16 vCPUs (AMD EPYC, Intel Xeon).", "r²SCAN response to a field in VASP, 4 runs (100 atoms): 836 to 1,603 s each on 16 vCPUs (AMD EPYC, Intel Xeon).", "r²SCAN+rVV10 force constants in VASP, 4 runs (100 atoms): 348 to 495 s each on 16 vCPUs (AMD EPYC).", "r²SCAN+rVV10 elastic constants in VASP, 6 runs (100 atoms): 544 to 857 s each on 16 vCPUs (AMD EPYC, Intel Xeon).", "HSE06 levels in VASP, 4 runs (100 atoms): 97 to 169 s each on 16 vCPUs (AMD EPYC, Intel Xeon).", "r²SCAN optical spectrum in VASP, 4 runs (100 atoms): 295 to 584 s each on 16 vCPUs (AMD EPYC, Intel Xeon)."]}